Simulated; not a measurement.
{"formula": "BaO2", "space_group": "I4/mmm", "property": "the electronic and static permittivities, Born charges and optical vibrations at Γ", "method": {"name": "the dielectric response, starting from the crystal as relaxed in r²SCAN+D4", "program": "our DFT code", "run_in": "r²SCAN+D4", "as_run": ["Our DFT code calculated the response to a field by perturbation theory in r²SCAN, and the vibrations at Γ from displacements in r²SCAN+D4, for the relaxed crystal."], "by_quantity": ["birefringence: r²SCAN, of the electrons alone, at long wavelengths; in size", "electronic permittivity: r²SCAN", "refractive index: r²SCAN, of the electrons alone, at long wavelengths"], "in_general": "Perturbation theory gives the electronic permittivity and, except in most magnets, the Born charges. Where it can't take the ground state's functional, another stands in. Harmonic vibrations give the ions' part. Against measurements, r²SCAN's electronic permittivity was typically 5% off (HSE06's 2%), at worst 31% high or 66% low, and the top frequency 3%. Across 120 crystals, r²SCAN's static permittivity was typically 4% off below 20, and 21% above. Our DFT code gives the electrons' response and force constants. A repeat uses VASP. Our own scripts take slopes where runs give only forces or Berry phases, impose symmetry and sum rules, find the modes, and apply Gonze and Lee's formulas."}, "notes": ["Our DFT code calculated the response to a field by perturbation theory in r²SCAN, and the vibrations at Γ from displacements in r²SCAN+D4, for the relaxed crystal."], "structure": {"cell": {"a": 3.801, "c": 6.835}, "sites": [["Ba", "2a", 0, 0, 0], ["O", "4e", 0, 0, 0.3918]], "relaxed_in": "r²SCAN+D4", "starting_structure": "a measured one from the Crystallography Open Database"}, "values": {"electronic_permittivity": "3.37 (in r²SCAN)", "static_permittivity": 13.6, "refractive_index": "1.835 (in r²SCAN)", "birefringence": "0.073 (in r²SCAN)", "lowest_optical_vibration_at_Γ_in_cm⁻¹": 172, "highest_vibration_at_Γ_without_the_longitudinal_shift_in_cm⁻¹": 910, "highest_vibration_at_Γ_with_the_longitudinal_shift_in_cm⁻¹": 910}, "notes_on_the_results": {"notes": ["Electronic permittivity ε∞, with the ions held: 3.28 in the plane of a and b and 3.55 along c, with a mean of 3.37. Well below the gap and above the vibrations, the mean gives a refractive index of 1.835, and the birefringence is 0.073, with the higher index for a field along c.", "Born charges in e, as means over directions: Ba +2.86, O −1.43.", "Static permittivity, with the ions free and the cell held: 14.2 in the plane of a and b and 12.6 along c, with a mean of 13.6. Of the 10.3 that the ions add to the mean, 7.26 comes from the vibration at 172 cm⁻¹ (kinetic energy 81% O and 19% Ba) and 3.01 from that at 181 cm⁻¹ (81% O and 19% Ba). The polar vibrations' mean frequency, weighted by what each adds and taken over inverse squares, is 175 cm⁻¹.", "Optical vibrations at Γ, without the longitudinal shift, in cm⁻¹: 172* (×2), 181*, 193 (×2), 910. Those marked * are infrared-active. The lowest one's kinetic energy is 81% O and 19% Ba, and the highest one's 100% O. With the field that a long polar wave brings, the polar vibrations reach 358 cm⁻¹ at most, so the highest frequency is still the 910 of one that isn't polar."]}, "run_times": {"this_calculation": ["Our DFT code, r²SCAN+D4 finite-difference Γ-point phonons with their ground state (3 atoms, 7×7×7 k-mesh): 31 s on 4 vCPUs (Intel Xeon).", "Our DFT code, r²SCAN DFPT permittivity and Born charges with their ground state (3 atoms, 7×7×7 k-mesh): 21 s on 4 vCPUs (Intel Xeon).", "Together these used 3.5 vCPU-minutes."]}}